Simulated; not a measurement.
{"formula": "MnB2", "space_group": "P6/mmm", "property": "barrier to an atom's migration", "of": {"atom": "B", "mechanism": "vacancy", "path": "the easiest that leads in all three directions"}, "method": {"name": "r²SCAN in a supercell, on paths from nudged elastic bands in the learned potential PET-OMat", "program": "The DFT code, with UPET 0.3.1 and ASE 3.30 for the paths"}, "notes": ["The barrier is the least energy, above the lowest form of one isolated vacancy, at which the hops that were found join into one network in three directions. The energy to make the vacancy, its binding to other defects, and zero-point motion are left out.", "The supercell has 72 atoms and repeats every 8.5 Å, with the crystal's lattice held. The vacancy is neutral, since the crystal is a metal.", "The potential's own figures come from structures that the learned potential PET-OMat relaxed and DFT didn't. The potential was trained on PBE.", "The search follows a limited number of forms and hops, and can miss a lower path.", "Fixed settings of the search for hops, unless a run says otherwise: BFGS relaxes the defect's forms to 0.015 eV/Å or for 150 steps, whichever comes first. Each hop is first relaxed halfway along, in up to 5 of the roomiest ways past the atoms in between. Only hops that may bear on a barrier, and a few more, get a band, by one of those ways. Another way gets one only if its middle lies below that band's top, so a lower way can be missed. A band starts with 5 to 9 images between its ends, and has springs of 1 eV/Å² and the improved tangent. FIRE moves it to 0.3 eV/Å or for 25 steps, and then, with its top image climbing and looser limits for the others, to 0.04 eV/Å or for 80 steps. A band that passes a resting place is split there. A top image that hasn't settled is then moved on its own, by BFGS. A hop is given up if its ends relax to other places, if over 0.12 eV/Å is left on its top image, or if an atom jumps over 2.2 Å between images. In a larger cell BFGS relaxes each form and saddle to 0.01 eV/Å or for 110 steps, with a saddle kept from moving along its band. Any band still running 120 minutes into the search is stopped, and so is any relaxation at 180 minutes.", "Fixed settings of DFT's correction of a hop: it takes up to 10 quasi-Newton steps, which start from the potential's force constants and move no atom over 0.2 Å. They end once the next is predicted to change the energy by under 0.02 eV, or 0.06 after the last that is allowed, and that change is added. A saddle whose first forces reach 0.15 eV/Å (rms) is also tested by a step off it, if any step is left.", "The remaining notes are on the crystal's structure and ground state.", "r²SCAN can give a metal moments that are too large, or that the real one lacks, and can choose the wrong order."], "caution": "Some of these results are doubtful; see the notes after them.", "values": {"barrier_in_all_three_directions_eV": 2.71, "hops_calculated_in_DFT": [{"between": "two B sites", "length_Å": 1.73, "direction": "along ⟨1 −1 0⟩", "saddle_above_the_lowest_form_eV": 0.98}, {"between": "two B sites", "length_Å": 3.02, "direction": "along c", "saddle_above_the_lowest_form_eV": 2.71}], "neighbours_of_the_moving_atom": {"at_the_limiting_saddle": "3 Mn at 1.94 Å and 6 B at 2.21 Å", "nearest_other_atom_there": "B at 3.34 Å", "nearest_Mn_there_had_they_not_moved": "1.73 Å", "nearest_Mn_when_it_is_on_its_lattice_site": "6 at 2.30 Å"}, "by_the_learned_potential_alone": {"barrier_in_all_three_directions_without_size_correction_eV": 1.45, "energies_along_the_limiting_hop_without_size_correction_eV": [0.0, 0.68, 1.36, 1.45, 1.33, 0.63, 0.0], "limiting_hop_bows_by_Å": 0.0}}, "structure": {"cell": {"a": 3.005, "c": 3.02}, "sites": [["Mn", "1a", 0, 0, 0], ["B", "2d", "1/3", "2/3", 0.5]], "relaxed_in": "r²SCAN", "starting_structure": "a measured one from the Crystallography Open Database"}, "ground_state": {"method": "r²SCAN", "program": "dft", "energy_above_hull_meV_per_atom": 3, "magnetic_order": "antiferromagnetic"}, "notes_on_the_results": {"notes": ["The barrier isn't corrected for the strain between the defect and its periodic copies, which is often worth 0.1 eV. The potential's correction, from a cell of 288 atoms (13.4 Å), wasn't applied, since the potential misses r²SCAN's energy for a form or saddle here by over 0.2 eV.", "The supercell's net moment is 0.0 μB with the vacancy at rest, and 1.3 at the saddle. Each was started from one pattern of spins, and other states of the spins or orbitals, which weren't searched, could shift the barrier.", "On the potential's vacancy and saddle, r²SCAN found forces of 0.19 eV/Å (rms). Relaxing them in r²SCAN moved atoms by up to 0.09 Å. That took 1 step for the vacancy and 3 steps for the saddle.", "Of 5 candidate hops, the potential has a finished band for 2. Those with no finished band include one of 3.47 Å along ⟨1 −1 0⟩, whose roughly relaxed middle lies at 2.46 eV.", "The easiest path, which crosses the crystal in the ab plane, takes 0.98 eV with a size correction, by a calculation that rests partly on structures which only the potential relaxed.", "To the potential this lattice is stretched, with a mean tension of 8.5 GPa, which can shift its own values. PET-OMat takes no spins as input, and learned mostly from parallel ones.", "In the supercell the potential has 0.85 eV for the saddle that limits its own easiest path, and on the same structures, with no atom moved, a second potential, MACE-MPA-0, has 0.80 eV."]}, "run_times": {"this_property": ["The learned potential PET-OMat, relaxations and nudged elastic bands for a vacancy's hops, then single points of the smaller cell in MACE-MPA-0 (71 atoms, at least 2 paths, minima and saddles relaxed again with 287 atoms): 92 s on 16 vCPUs (AMD EPYC).", "The learned potential PET-OMat, finite-difference Hessian to precondition DFT's steps, 3 runs (71 atoms): 46 to 72 s each on 4 vCPUs (AMD EPYC), summing to 3.2 min.", "r²SCAN single point, 9 runs (71 atoms, 108 k-points, spin-polarised): 95 s to 4.5 min each on 16 vCPUs (AMD EPYC), summing to 19 min.", "Together these used 5.7 vCPU-hours."]}}